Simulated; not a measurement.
{"formula": "Ca2CePaP4", "space_group": "P2/m", "property": "band gap", "method": {"name": "HSE06, without phonons or spin–orbit coupling", "program": "dft", "known_error": "We have no test on such magnets, and in our tests on 44 magnetic insulators of 3d metals HSE06 missed the measured gap by 0.7 eV on average."}, "notes": ["The least direct gap is taken within one spin.", "HSE06 with spin–orbit coupling isn't set up here for magnets.", "Spin–orbit coupling, which is left out, splits a partly filled f shell, and may change this gap markedly.", "Coordinates of k are in the reciprocal axes of the conventional cell.", "The remaining notes are on the crystal's structure and ground state.", "Few compounds of Pa have been made, so a missing competing phase is likelier than usual.", "r²SCAN leaves the 4f electron of trivalent Ce at the Fermi level, which can make an insulator a metal. A partly filled 4f shell has several states in r²SCAN, and a calculation can end in one that is up to 0.1 eV per atom above the lowest.", "DFT can miss strong correlation in the 5f bands of protactinium, so the real states at the Fermi level may be quite different.", "r²SCAN can give a metal moments that are too large, or that the real one lacks, and can choose the wrong order."], "caution": "The crystal's structure or ground state is in some doubt; see the notes after the results.", "values": {"band_gap_eV": 0.75, "gap_type": "between opposite spins", "valence_top_at": "zone-boundary point k = (0.5, 0, −0.5)", "conduction_bottom_at": "Γ", "least_direct_gap_eV": 0.85, "least_direct_gap_at": "Γ", "band_gap_with_spin_orbit_eV": null, "sizes_of_the_largest_moments_within_atomic_spheres_μB": {"Ce": 0.98}}, "structure": {"cell": {"a": 7.073, "b": 4.137, "c": 7.161, "beta": 109.58}, "sites": [["Ca", "1a", 0, 0, 0], ["Ca", "1f", 0, 0.5, 0.5], ["Ce", "1e", 0.5, 0.5, 0], ["Pa", "1g", 0.5, 0, 0.5], ["P", "2m", 0.2659, 0, 0.7404], ["P", "2n", 0.2693, 0.5, 0.268]], "relaxed_in": "r²SCAN", "starting_structure": "a calculated one from the Alexandria database"}, "ground_state": {"method": "r²SCAN", "program": "dft", "energy_above_hull_meV_per_atom": 22, "band_gap_eV": 0.0, "band_gap_with_spin_orbit_eV": 0.0, "magnetic_order": "ferromagnetic", "kind_of_order_is_decided_in_this_method": false}, "notes_on_the_results": {"notes": ["The valence top is in the minority spin, and the conduction bottom in the other.", "The structure was relaxed as a metal's, since r²SCAN leaves it no gap.", "The remaining notes are on the crystal's structure and ground state.", "The magnetic order is undecided, since the lowest states are too close to rank with confidence."]}, "run_times": {"this_property": ["HSE06 single point with band energies, 3 runs (8 atoms, 80 k-points, spin-polarised): from 9.6 min (bands at 5 k-points) to 12 min (bands at 6 k-points) on 16 vCPUs (Intel Xeon), summing to 31 min.", "PBEsol+U single point, 2 runs (8 atoms, 12 k-points, spin-polarised): 42 to 47 s each on 4 vCPUs (Intel Xeon).", "PBEsol+U search for the lowest filling of the orbitals (8 atoms, 12 k-points, spin-polarised, light settings): 26 s on 4 vCPUs (Intel Xeon).", "Together these used 8.5 vCPU-hours."]}}